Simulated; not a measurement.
{"formula": "CaYO(BO3)", "space_group": "Pnma", "property": "core-level shift in X-ray photoemission", "of": {"line": "Ca 2p", "reference": "calcium, in space group 225"}, "method": {"name": "r²SCAN without spin–orbit coupling, with a core electron taken out of one atom in a supercell of 84 atoms, and the valence electrons relaxed (ΔSCF). Our own script subtracts the reference crystal's result", "program": "VASP 6.6.1, with our DFT code and pydefect 0.10.1 for a charged supercell's images", "known_error": "In our tests on 16 lines of oxides with a gap, 11 shifts were 0.4 to 1.5 eV above the measured ones, by 1.1 on average, and the others, which were Ti's and those of the narrow-gap Bi₂O₂Se, were up to 0.8 below them."}, "notes": ["The hole leaves the supercell charged. The screening part includes a correction of +0.63 eV for its periodic images, with the electrons' permittivity of 3.1 to 3.2 that our DFT code gives in r²SCAN.", "Counted from the valence band's top, as the known error's measurements of such crystals are too, a shift tells as much of that top as of the atom's charge. Counted from the Fermi level, as most spectra are, the line would lie higher by up to that top's real distance from the conduction band. The top is r²SCAN's, whose error differs between kinds of state, so a small shift between two crystals with unlike tops may be the functional's.", "A positive shift is a higher binding energy than the reference's. The initial-state part is from the level's depth in the ground state, and the screening part is positive where the hole is screened less well than in the reference. Satellites, vibrations and surfaces are left out.", "The level's depth is from the crystal's own cell, and the screening part from two runs of the supercell with the same settings, with the hole and without. There the hole's atom is a species of its own, and the others may have softer PAW files.", "The reference was calculated at its measured structure.", "The remaining notes are on the crystal's structure and ground state.", "The gap in r²SCAN is typically 20 to 30% too narrow, by our tests."], "values": {"binding_energy_from_the_valence_band_top_eV": 344.26, "binding_energy_shift_eV": -1.94, "initial_state_part_eV": -4.86, "screening_part_eV": 2.91, "counted_from": "the valence band's top", "reference_counted_from": "the Fermi level"}, "structure": {"cell": {"a": 10.445, "b": 3.58, "c": 9.599}, "sites": [["Ca", "4c", 0.0834, 0.25, 0.1698], ["Y", "4c", 0.1126, 0.25, 0.5875], ["B", "4c", 0.1997, 0.25, 0.8685], ["O", "4c", 0.0065, 0.25, 0.3856], ["O", "4c", 0.0676, 0.25, 0.8511], ["O", "4c", 0.2511, 0.25, 0.0006], ["O", "4c", 0.2761, 0.25, 0.7502]], "relaxed_in": "r²SCAN", "starting_structure": "a calculated one from the Materials Project"}, "ground_state": {"method": "r²SCAN", "program": "our DFT code", "energy_above_hull_meV_per_atom": 0, "magnetic_order": "none"}, "run_times": {"this_property": ["Our DFT code, r²SCAN DFPT permittivity and Born charges with their ground state (28 atoms, 32 k-points, further k-points of its own for the field's response): 62 s on 4 vCPUs (Intel Xeon 6975P-C).", "pydefect, image-charge correction: 2 s on 4 vCPUs (AMD EPYC).", "Its runs, timed or not, include those on its reference."]}}